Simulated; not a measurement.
{"formula": "Li4PdZrO6", "space_group": "C2", "property": "refractive index and optical absorption", "method": {"name": "r²SCAN by independent particles, moved to HSE06's gap, without excitons, local fields, phonons or spin–orbit coupling", "program": "dft", "known_error": "In our tests on 54 crystals with direct gaps over 1.2 eV, it missed the refractive index measured below the gap by 3% on average, while Abbe numbers were about a quarter too high, and absorption near the edge was often only half the measured."}, "notes": ["If this gap lies between the filled and the empty d levels of Pd, excitations within that shell can absorb light far below it.", "The onsets share the error of HSE06's gap. We have no test on such crystals, and in our tests on nine compounds of Pd, Pt or Ir without moments, none an oxide, fluoride or chloride, HSE06 missed the measured gap by 0.3 eV on average, either way.", "Coordinates of k are in the reciprocal axes of the conventional cell.", "The remaining notes are on the crystal's structure and ground state.", "In our tests on compounds of Rh, Ir, Pd, Pt or Au with oxygen or a halogen, the gap in r²SCAN was typically 30 to 50% narrower than HSE06's, which may itself be too wide."], "structure": {"cell": {"a": 5.182, "b": 9.052, "c": 5.169, "beta": 108.44}, "sites": [["Li", "2a", 0, 0, 0], ["Li", "2a", 0, 0.3028, 0], ["Li", "2a", 0, 0.6201, 0], ["Li", "2b", 0, 0.472, 0.5], ["Pd", "2b", 0, 0.1385, 0.5], ["Zr", "2b", 0, 0.8067, 0.5], ["O", "4c", 0.2304, 0.9772, 0.7404], ["O", "4c", 0.2377, 0.2949, 0.7365], ["O", "4c", 0.2447, 0.1429, 0.2635]], "relaxed_in": "r²SCAN", "starting_structure": "a calculated one from the Open Quantum Materials Database"}, "values": {"refractive_index_at_long_wavelengths": 2.18, "electronic_permittivity": 4.76, "refractive_index_at_589_nm": 2.28, "refractive_index_at_589_nm_by_polarisation": {"perpendicular to the ab plane": 2.19, "along a": 2.31, "along b": 2.32}, "birefringence_at_long_wavelengths": 0.111, "birefringence_at_589_nm": 0.133, "abbe_number": 16, "onset_of_direct_absorption_at_1_per_μm_eV": 3.78, "onset_above_band_gap_eV": 0.24, "onset_of_direct_absorption_at_10_per_μm_eV": 3.93, "direct_absorption_at_589_nm_per_μm": 0, "efficiency_of_an_ideal_solar_cell_0.5_μm_thick_by_direct_absorption_percent": 0.3}, "ground_state": {"method": "r²SCAN", "program": "dft", "energy_above_hull_meV_per_atom": 24, "magnetic_order": "none"}, "notes_on_the_results": {"notes": ["Every transition is moved up by 1.37 eV, which makes the least direct gap 3.67 eV, as in HSE06. The band gap in HSE06 is 3.54 eV, and without phonons nothing is absorbed between the two.", "The transition across r²SCAN's least direct gap, at the zone-boundary point k = (0, 1, 0.5), is forbidden or nearly so: its Kane energy 2|p|²/m is under 0.01 eV. The first transition at that point whose mean Kane energy is 1 eV or more lies 2.03 eV higher.", "The polarisations' onsets lie close together: their spread, from where one reaches 1 per μm to where all do, is 0.04 eV.", "Up to 11 eV, the mean ε₂, smoothed by 0.1 eV, has peaks of 4.2 at 4.2 eV, 7.4 at 5.2 eV, 4.5 at 7.1 eV and 3.2 at 8.4 eV."]}, "run_times": {"this_property": ["HSE06 single point with band energies (12 atoms, 100 k-points, bands at 7 k-points): 11 s on 16 vCPUs (AMD EPYC).", "r²SCAN single point with independent-particle optics (12 atoms, 160 k-points, 80-point k-mesh for the optics, 79 bands, k·p interpolation between the k-points): 71 s on 4 vCPUs (Intel Xeon).", "r²SCAN single point with independent-particle optics (12 atoms, 160 k-points, 1 k-point for the optics, 27 empty bands): 34 s on 4 vCPUs (Intel Xeon).", "Together these used 9.9 vCPU-minutes."]}}